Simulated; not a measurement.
{"formula": "LaCuZn", "space_group": "C2/m", "property": "plasma frequency and Fermi velocity", "method": {"name": "r²SCAN", "program": "The DFT code and BoltzTraP2 26.3.1", "known_error": "In our tests on 28 metals, its plasma frequencies missed the measured ones by 13% in the median and were mostly too high, most of all in the magnets Fe and FeSn, at 1.7 and 2.6 times the measured."}, "notes": ["BoltzTraP2 interpolated the bands from 1217 irreducible k-points. The sums over the Fermi surface are at 300 K, without spin–orbit coupling. The plasma frequency is Drude's, unscreened. All electrons are taken to have one mean free path λ, which isn't calculated. Correlations that make electrons heavier are left out."], "structure": {"cell": {"a": 9.939, "b": 4.488, "c": 7.257, "beta": 129.61}, "sites": [["La", "4i", 0.051, 0, 0.2943], ["Cu", "4i", 0.3452, 0, 0.2899], ["Zn", "4i", 0.3245, 0, 0.8969]], "relaxed_in": "r²SCAN", "starting_structure": "a calculated one from the Alexandria database"}, "values": {"plasma_frequency_eV": 3.51, "rms_fermi_velocity_1e5_m_per_s": 4.32, "resistivity_times_mean_free_path_1e-16_ohm_m2": 18.8, "lowest_plasma_frequency_eV": 3.07, "highest_plasma_frequency_eV": 4.1, "resistivity_times_mean_free_path_along_best_axis_1e-16_ohm_m2": 14.9, "resistivity_times_mean_free_path_along_worst_axis_1e-16_ohm_m2": 22.9}, "ground_state": {"method": "r²SCAN", "program": "dft", "energy_above_hull_meV_per_atom": 12, "magnetic_order": "none"}, "notes_on_the_results": {"notes": ["The plasma frequency is 4.10 eV along b, 3.28 at 16° from the normal to the bc plane and 3.07 at 16° from c, with a root mean square of 3.51. On their own k-mesh, these sums have 0.53 states per eV and atom at the Fermi level.", "The resistivity times λ is 14.9 × 10⁻¹⁶ Ω m² along b, 20.6 at 14° from a and 22.9 at 14° from the normal to the ab plane, with a harmonic mean of 18.8.", "The remaining notes are on the crystal's structure and ground state.", "Another structure of this formula, one from Alexandria in space group Pnma, lies 5 meV per atom below the crystal."]}, "run_times": {"this_property": ["r²SCAN single point with band energies (6 atoms, 384 k-points, bands at 176 k-points): 24 s on 4 vCPUs (AMD EPYC).", "r²SCAN single point with band energies, 4 runs (6 atoms, 384 k-points): from 10 s (bands at 320 k-points) to 16 s (bands at 1,217 k-points) on 16 vCPUs (AMD EPYC), summing to 52 s.", "BoltzTraP2, band interpolation and Boltzmann transport, 3 runs (6 atoms, 4 bands): from 4 s (176 irreducible k-points) to 7 s (1,217 irreducible k-points) on 4 vCPUs (AMD EPYC), summing to 15 s.", "Together these used 16 vCPU-minutes."]}}